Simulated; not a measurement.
{"formula": "Ba2Pd4ZnSn3", "space_group": "P-4m2", "property": "orbital make-up of the electronic states", "method": {"name": "r²SCAN, with Löwdin's projections of the states", "program": "our DFT code", "known_error": "In our tests on 61 crystals, our DFT code and VASP agreed within 0.05 eV on a centre and 1 point on a share nine times in ten, but another choice of orbitals often changes a share by 10 to 60% of itself, and typically moves a centre by 0.1 eV, or by 0.3 for an early metal's d and 0.7 for a metal's p."}, "notes": ["Our DFT code projects the states on free atoms' orbitals, made orthogonal by Löwdin's method, and our own script averages over energy, so counts and shares are approximate.", "A shell's centre is the mean energy of the middle 80% of its filled states, over all its element's atoms, and its marks are the means around their 10% and 90% points. Its count includes its share of the bonds, so a formally empty shell has one too.", "In our tests against measurement (in arXiv:1505.05245 and arXiv:2007.11150), r²SCAN put the d states of Zn and Cd 1.6 to 3.2 eV too high.", "Energies are from the Fermi level, and states are counted down to −12 eV, or −17 for Ba 5p, Zn 3d, Sn 5s and Sn 5p. A shell may have gaps between its marks, so its centre is a mean and needn't be a level. Weight in a distant band can pull a mark far out, and the centre too.", "Densities of states are of both spins, and are converged to about 5%, except beside narrow peaks and in dips. Those at the Fermi level are averaged over about 0.1 eV, so beside a steep edge they take in its tail.", "The rest of the states lies in shells that aren't named, such as most elements' outer s, or in no orbital, as between the atoms. Most metals' empty p shells aren't projected on, so their neighbours' counts and shares take in part of that weight.", "The empty d shell of Ba is projected on for the shares, and not for the counts.", "The d shell of Ba is wide enough to take in part of the neighbours' states, so its weight at the Fermi level can be too high.", "These states are calculated without spin–orbit coupling, which would split Ba 5p and Sn 5p."], "structure": {"cell": {"a": 4.729, "c": 10.634}, "sites": [["Ba", "2g", 0, 0.5, 0.2516], ["Pd", "1a", 0, 0, 0], ["Pd", "1b", 0.5, 0.5, 0], ["Pd", "2g", 0, 0.5, 0.6203], ["Zn", "1c", 0.5, 0.5, 0.5], ["Sn", "1d", 0, 0, 0.5], ["Sn", "2g", 0, 0.5, 0.879]], "relaxed_in": "r²SCAN", "starting_structure": "a calculated one from the Alexandria database"}, "values": {"filled_shells": {"Ba 5p": {"electrons_per_atom": 6.0, "centre_eV": -13.47, "lower_mark_eV": -13.6, "upper_mark_eV": -12.8}, "Pd 4d": {"electrons_per_atom": 9.4, "centre_eV": -3.06, "lower_mark_eV": -4.1, "upper_mark_eV": -2.0}, "Zn 3d": {"electrons_per_atom": 10.0, "centre_eV": -7.25, "lower_mark_eV": -7.3, "upper_mark_eV": -7.1}, "Sn 5s": {"electrons_per_atom": 1.6, "centre_eV": -7.4, "lower_mark_eV": -8.5, "upper_mark_eV": -2.2}, "Sn 5p": {"electrons_per_atom": 3.0, "centre_eV": -2.5, "lower_mark_eV": -4.9, "upper_mark_eV": -0.3}}, "states_at_the_fermi_level_per_eV_per_atom": 0.53, "mean_states_per_eV_per_atom_in_ranges_from_the_fermi_level": {"−1.5 to 0 eV": 0.49, "−0.3 to 0 eV": 0.55, "0 to 0.3 eV": 0.55, "0 to 1.5 eV": 0.46}, "shares_at_the_fermi_level_percent": {"Sn 5p": 45, "Ba 5d": 22, "Pd 4d": 19, "Sn 5s": 2, "the rest": 12}, "states_at_the_fermi_level_per_eV_per_atom_of_its_element": {"Ba 5d": 0.6, "Pd 4d": 0.25, "Zn 3d": 0.007, "Sn 5s": 0.041, "Sn 5p": 0.8}}, "ground_state": {"method": "r²SCAN", "program": "our DFT code", "energy_above_hull_meV_per_atom": 46, "magnetic_order": "none"}, "notes_on_the_results": {"notes": ["Within 1.5 eV of the Fermi level the density of states, per eV and atom and averaged over about 0.1 eV, is highest (0.58) at +0.15 eV. Within 1.5 eV of the Fermi level it is lowest (0.31) at −1.30 eV."]}, "run_times": {"this_property": ["Our DFT code, r²SCAN single point with density of states, 2 runs (10 atoms, 256 k-points, 1,372-point k-mesh for the density of states): 46 to 51 s each on 16 vCPUs (AMD EPYC).", "Of these, the runs added for the analysis of the shells (methods run: r²SCAN) used 14 vCPU-minutes.", "Of these, the runs added for the analysis of the Fermi level (methods run: r²SCAN) used 12 vCPU-minutes.", "A calculation may also rest on runs that weren't added for it."]}}